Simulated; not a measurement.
{"material": "amorphous LaAlO₃", "defect": "Nb in place of Al", "method": "These results are calculated by density functional theory, in the hybrid HSE06 unless a key names another functional. The film is modelled by 6 periodic cells, with no surface, which were chosen from 8 for a low energy and a wide gap. First the learned potential PET-MAD-S 1.6 quenched them from the melt at about 60 K/ps, with springs to keep hot anions from pairing. r²SCAN then aged each by keeping whichever of over 100 local disturbances lowered it, and r²SCAN+rVV10 relaxed it to zero stress. Plain r²SCAN then relaxed its atoms once more. Each site is a random Al atom of a cell. The film only relaxes about the defect, and isn't melted or annealed with it, so an impurity that was there during growth may be bonded otherwise. Our plane-wave PAW DFT code relaxed each charge at fixed volume and spin, first in r²SCAN (500 eV) from distorted starts and from the neighbouring charges' structures, and then in HSE06 (450 eV) from the best of those, at the k-point (¼, ¼, ¼), with Γ too for the band edges. Spin–orbit coupling and zero-point motion are left out. Charged cells have Kumagai and Oba's correction, and vertical levels that of Gake et al., both in our own code, with the film's dielectric constants from perturbation theory in r²SCAN, at Γ in one to three of its cells.", "known_error": "In our tests, mostly on vacancies, H and main-group guests in oxides and nitrides, a site's thermodynamic level in HSE06 moved by 0.05 eV in VASP at the same structures (root mean square), by 0.2 in a cell four times as large, and by 0.2 with 60% more starts, which moved a mean of six sites by 0.1. Most hardly moved, and a few by 1 eV or more. Those starts moved HSE06's vertical levels by 0.4 eV, and formation energies in both HSE06 and r²SCAN by 0.2, apart from two sites in Si₃N₄. Where we compared them, HSE06's gaps of such cells lay from about 1.5 eV under measured ones (SiO₂ and AlN) to about 1 over (Nb₂O₅), so whether a level near an edge is in a real film's gap isn't settled.", "check_against_measurements": "In HSE06, eleven vertical levels in amorphous oxides were 0.9 eV from measured absorption, photoemission and detrapping energies (root mean square), which misses our bar of 0.6, though an absorption also has the attraction that these leave out. The error in a change was 1.2 eV, against 2.1 for predicting none. HSE06's thermodynamic levels in two silicate glasses failed against redox potentials in melts: under 80% of pairs were in order, and changes were worse than predicting none. A melt compensates each charge and these cells don't, and the errors follow the defect's charge, by about 1 eV for each unit.", "definitions": "A level is the Fermi level at which two relaxed charges are equal in energy, whatever barrier lies between them. A vertical level keeps the atoms of its first charge, and has no attraction between electron and hole. Each method's edges are its own highest filled and lowest empty levels of the same cell with nothing added. They can be tail states, and they and the film's own traps can lie on the miscoordinated atoms that a fast quench leaves. U is the level at which a charge gains an electron less that at which it loses one. It is given only at sites where every carrier is on or beside the defect, and the spin on the Nb changes in both steps with no bond between anions made or broken, so its mean needn't be the difference of the mean levels. A carrier counts as spread if under about half of it lies in a sphere of 15 atoms' volume. So small a cell can't hold a shallow, hydrogen-like state. A state with no unpaired electron is spin-restricted. Each method has its own state of each charge, which is the lowest that it found, except that one with a spread carrier has to be 0.7 eV lower to count, and one with a carrier trapped elsewhere 0.5 eV. Charges that weren't tried can be lower, as the film itself can trap further carriers. A bond is any contact within 0.45 Å of the covalent radii's sum that no third atom bridges at over 80°. Formation energies have the Fermi level at the method's own valence edge, and exchange atoms with bcc Nb and fcc Al. They leave out what the glass itself gained, where undoing the defect shows a gain. If the Nb held all the change, its formal valence would be the charge plus 3. An atom's spin or share is that in its Voronoi cell.", "charges_tried": ["+2", "+1", "0", "−1"], "site": "1 of 6", "place_angstrom": [9.84, 9.94, 7.42], "bonds_of_the_Al_that_was_there_in_r2scan": "O at 1.72, O at 1.75, O at 1.75, O at 1.80 Å", "the_host_cells_atoms_by_number_of_bonds_in_r2scan": {"Al": {"4": 18, "5": 3}, "La": {"6": 6, "7": 9, "8": 5, "9": 1}, "O": {"3": 19, "4": 42, "5": 2}}, "structure_before_relaxing_made_from_the_r2scan_host": {"lattice_angstrom": [[11.308, -0.097, 0.206], [-0.097, 11.416, 0.007], [0.204, 0.007, 11.607]], "positions_angstrom": {"Al1": [1.47, 2.74, 6.25], "Al2": [2.61, 8.55, 4.9], "Al3": [5.11, 5.37, 9.05], "Al4": [10.72, 0.56, 5.37], "Al5": [3.9, 3.0, 1.41], "Al6": [2.59, 4.5, 3.79], "Al7": [10.85, 7.65, 5.43], "Al8": [9.4, 4.23, 0.49], "Al9": [3.88, 0.74, 11.05], "Al10": [4.68, 2.21, 4.29], "Al11": [1.26, 10.45, 0.66], "Al12": [3.54, 9.13, 10.35], "Al13": [1.08, 6.88, 10.67], "Al14": [7.06, 7.38, 7.76], "Al15": [10.46, 9.15, 10.4], "Al16": [0.74, 9.8, 3.15], "Al17": [0.61, 4.41, 1.35], "Al18": [4.67, 7.02, 3.39], "Al19": [3.34, 0.16, 5.91], "Al20": [7.64, 9.97, 2.11], "La21": [6.93, 4.98, 2.39], "La22": [7.05, 3.17, 10.75], "La23": [7.0, 4.27, 6.32], "La24": [4.63, 10.68, 2.52], "La25": [1.61, 1.46, 2.86], "La26": [2.09, 5.69, 7.29], "La27": [3.55, 5.96, 0.56], "La28": [10.14, 7.19, 1.77], "La29": [7.06, 10.79, 10.01], "La30": [7.03, 7.64, 11.42], "La31": [4.37, 8.85, 7.37], "La32": [9.77, 5.81, 8.59], "La33": [1.37, 3.31, 9.9], "La34": [1.24, 11.2, 8.58], "La35": [10.24, 0.76, 11.65], "La36": [6.98, 11.3, 6.13], "La37": [7.73, 7.98, 4.71], "La38": [4.73, 2.14, 8.08], "La39": [10.33, 4.53, 4.85], "La40": [9.42, 1.89, 8.11], "La41": [8.16, 1.67, 3.16], "O42": [8.83, -0.09, 1.9], "O43": [5.46, 1.11, 10.31], "O44": [1.05, 4.07, 3.05], "O45": [3.28, 5.95, 3.18], "O46": [8.37, 1.33, 10.23], "O47": [6.22, 4.05, 8.69], "O48": [2.42, 3.74, 0.78], "O49": [3.03, 7.37, 6.08], "O50": [0.83, 0.72, 0.96], "O51": [9.27, 3.98, 6.99], "O52": [4.03, 8.61, 3.82], "O53": [9.3, 4.18, 10.26], "O54": [8.14, 8.28, 2.21], "O55": [8.94, 9.78, 10.97], "O56": [5.25, 9.03, 9.96], "O57": [11.01, 3.25, 0.4], "O58": [10.76, 9.21, 8.68], "O59": [0.01, 11.2, 3.86], "O60": [0.2, 9.25, 1.59], "O61": [5.29, 3.91, 0.98], "O62": [2.28, 4.11, 5.46], "O63": [8.03, 6.43, 6.65], "O64": [5.95, 1.5, 3.35], "O65": [5.06, 2.96, 5.77], "O66": [0.86, 5.82, 9.3], "O67": [6.89, 10.2, 3.76], "O68": [5.47, 5.98, 10.64], "O69": [3.55, 4.52, 8.88], "O70": [0.3, 2.2, 5.05], "O71": [9.04, 0.99, 5.26], "O72": [10.21, 4.85, 2.09], "O73": [9.87, 6.86, 4.19], "O74": [2.8, 9.53, 8.83], "O75": [7.05, 1.78, 7.45], "O76": [2.47, 1.4, 6.81], "O77": [3.68, 3.2, 3.19], "O78": [5.31, 6.98, 1.72], "O79": [2.21, 10.49, 2.44], "O80": [11.23, 1.38, 9.61], "O81": [0.78, 3.56, 7.61], "O82": [0.45, 10.33, 10.75], "O83": [5.43, 6.63, 7.86], "O84": [3.59, 0.8, 4.32], "O85": [8.13, 3.95, 4.2], "O86": [8.21, 5.77, 0.66], "O87": [6.28, 10.05, 0.96], "O88": [6.06, 6.34, 4.24], "O89": [0.99, 5.96, 0.57], "O90": [4.71, 11.34, 6.86], "O91": [3.79, 1.29, 1.13], "O92": [8.23, 3.04, 1.16], "O93": [2.86, 1.42, 9.79], "O94": [11.26, 6.31, 6.47], "O95": [3.17, 10.48, 11.45], "O96": [10.81, 7.54, 10.97], "O97": [0.94, 8.45, 4.29], "O98": [9.76, 8.92, 5.99], "O99": [7.98, 7.35, 9.24], "O100": [2.65, 7.69, 10.85], "O101": [6.69, 8.86, 6.8], "O102": [10.95, -0.05, 6.99], "O103": [2.56, 10.01, 5.87], "O104": [8.41, 10.8, 7.94], "Nb105": [9.84, 9.94, 7.42]}}, "gap_in_hse06_ev": 5.22, "gap_in_r2scan_ev": 4.06, "levels": [{"charges": "+2/+1", "above_valence_edge_in_hse06_ev": 3.57, "below_conduction_edge_in_hse06_ev": 1.64, "above_valence_edge_in_r2scan_ev": 2.83}, {"charges": "+1/0", "above_valence_edge_in_hse06_ev": 4.42, "below_conduction_edge_in_hse06_ev": 0.79, "above_valence_edge_in_r2scan_ev": 3.61}, {"charges": "0/−1", "above_valence_edge_in_hse06_ev": 4.5, "below_conduction_edge_in_hse06_ev": 0.72, "above_valence_edge_in_r2scan_ev": 4.16, "notes_on_hse06": ["Here a carrier lies mainly on the film's atoms beyond the defect's first neighbours at charge −1, in a trap that the film has anyway or that the defect made."]}], "vertical_levels": [{"from_charge": "+2", "to_charge": "+1", "above_valence_edge_in_hse06_ev": 4.88, "below_conduction_edge_in_hse06_ev": 0.33}, {"from_charge": "+1", "to_charge": "+2", "above_valence_edge_in_hse06_ev": 2.24, "below_conduction_edge_in_hse06_ev": 2.97}, {"from_charge": "0", "to_charge": "+1", "above_valence_edge_in_hse06_ev": 3.13, "below_conduction_edge_in_hse06_ev": 2.09}], "u_by_charge_in_hse06_ev": {"+1": 0.85}, "states_in_hse06": [{"charge": "+2", "unpaired_electrons": 0, "lowest_of_the_charges_tried_at_fermi_levels": "below 3.57 eV", "formation_energy_in_r2scan_ev": -2.48, "correction_included_in_hse06_ev": 0.75, "bonds_of_the_added_Nb": "O at 1.83, O at 1.84, O at 1.88, O at 1.98, O at 2.15 Å", "unpaired_electrons_tried_in_either_method": [0], "starts": {"HSE06": 1, "r²SCAN": 9}, "largest_force_ev_per_angstrom": 0.016, "relaxed_positions_of_atoms_that_moved_over_0.15_angstrom": {"Al3": [5.26, 5.43, 9.03], "Al4": [10.69, 0.41, 5.5], "Al10": [4.73, 2.35, 4.36], "Al11": [1.17, 10.55, 0.75], "Al14": [7.15, 7.38, 7.42], "Al15": [10.47, 9.19, 10.63], "Al18": [4.59, 7.0, 3.23], "La21": [6.88, 4.68, 2.49], "La23": [7.08, 4.05, 6.23], "La24": [4.52, 10.51, 2.46], "La25": [1.63, 1.39, 3.03], "La27": [3.6, 5.87, 0.39], "La29": [6.94, 10.88, 10.29], "La30": [7.03, 7.65, 11.62], "La31": [4.42, 8.92, 7.52], "La32": [9.92, 5.62, 8.48], "La35": [10.27, 1.07, 11.63], "La36": [6.86, 11.29, 5.99], "La37": [7.7, 7.86, 4.49], "La41": [8.32, 1.61, 3.19], "O42": [8.77, -0.01, 1.67], "O44": [1.03, 3.93, 2.99], "O45": [3.26, 5.87, 3.06], "O49": [3.13, 7.44, 6.21], "O50": [0.75, 0.8, 1.14], "O53": [9.23, 4.37, 10.33], "O55": [8.79, 9.52, 10.89], "O58": [10.86, 9.21, 8.87], "O59": [-0.01, 11.1, 3.97], "O62": [2.13, 4.15, 5.38], "O63": [7.92, 6.27, 6.36], "O64": [6.24, 2.33, 3.54], "O65": [4.86, 3.08, 5.91], "O67": [6.85, 10.47, 3.62], "O68": [5.76, 5.91, 10.63], "O69": [3.64, 4.71, 9.0], "O70": [0.24, 2.08, 5.18], "O71": [9.01, 0.84, 5.32], "O75": [7.05, 1.8, 7.26], "O78": [5.13, 7.2, 1.56], "O81": [0.93, 3.61, 7.64], "O82": [0.34, 10.51, 10.85], "O83": [5.61, 6.79, 7.98], "O84": [4.0, 0.73, 4.35], "O85": [8.4, 3.91, 4.18], "O86": [8.16, 5.78, 0.86], "O88": [6.03, 6.32, 3.99], "O90": [4.74, 11.36, 7.01], "O99": [8.53, 7.87, 8.44], "O101": [6.74, 8.86, 6.49], "O102": [10.74, -0.26, 7.13], "O104": [8.16, 10.73, 8.05], "Nb105": [9.46, 9.46, 7.72]}}, {"charge": "+1", "unpaired_electrons": 1, "carriers": "on or beside the defect", "lowest_of_the_charges_tried_at_fermi_levels": "above 3.57 eV and below 4.42 eV", "formation_energy_in_r2scan_ev": 0.35, "correction_included_in_hse06_ev": 0.26, "bonds_of_the_added_Nb": "O at 1.90, O at 1.91, O at 2.00, O at 2.17, O at 2.23, O at 2.69 Å", "atoms_with_most_spin": [{"atom": "Nb105", "spin": 0.76}], "unpaired_electrons_tried_in_either_method": [1], "starts": {"HSE06": 2, "r²SCAN": 11}, "largest_force_ev_per_angstrom": 0.019, "relaxed_positions_of_atoms_that_moved_over_0.15_angstrom": {"Al4": [10.67, 0.41, 5.5], "Al10": [4.73, 2.34, 4.33], "Al14": [7.13, 7.41, 7.53], "Al15": [10.67, 9.18, 10.5], "Al18": [4.6, 7.0, 3.23], "Al19": [3.49, 0.16, 5.88], "La21": [6.86, 4.72, 2.48], "La23": [7.07, 4.08, 6.24], "La24": [4.52, 10.49, 2.42], "La25": [1.6, 1.39, 3.01], "La27": [3.57, 5.85, 0.39], "La29": [6.96, 10.89, 10.23], "La35": [10.28, 0.88, 11.57], "La36": [6.9, 11.28, 6.0], "La37": [7.74, 7.88, 4.59], "La41": [8.32, 1.67, 3.16], "O42": [8.77, -0.03, 1.71], "O45": [3.28, 5.86, 3.04], "O50": [0.76, 0.75, 1.11], "O53": [9.2, 4.39, 10.32], "O55": [9.12, 9.95, 10.55], "O58": [11.05, 9.01, 8.76], "O62": [2.11, 4.17, 5.37], "O63": [7.95, 6.3, 6.49], "O64": [6.22, 2.34, 3.48], "O65": [4.85, 3.09, 5.88], "O67": [6.79, 10.43, 3.63], "O68": [5.72, 5.9, 10.62], "O69": [3.58, 4.73, 9.04], "O70": [0.25, 2.08, 5.16], "O74": [2.86, 9.7, 8.88], "O75": [7.03, 1.85, 7.22], "O78": [5.14, 7.17, 1.55], "O81": [0.98, 3.56, 7.64], "O82": [0.55, 10.44, 10.8], "O83": [5.55, 6.75, 7.96], "O84": [4.01, 0.71, 4.3], "O85": [8.37, 3.97, 4.19], "O86": [8.13, 5.8, 0.84], "O88": [6.04, 6.35, 4.02], "O99": [8.34, 7.84, 8.74], "O101": [6.69, 8.83, 6.54], "O102": [10.73, -0.18, 7.15], "O104": [8.04, 10.82, 8.03], "Nb105": [9.42, 9.52, 7.91]}}, {"charge": "0", "unpaired_electrons": 2, "carriers": "on or beside the defect", "lowest_of_the_charges_tried_at_fermi_levels": "above 4.42 eV and below 4.50 eV", "formation_energy_in_r2scan_ev": 3.96, "bonds_of_the_added_Nb": "O at 1.97, O at 2.00, O at 2.04, O at 2.38, O at 2.40, O at 2.57 Å", "atoms_with_most_spin": [{"atom": "Nb105", "spin": 1.44}, {"atom": "O98", "spin": 0.11, "from_the_added_atom_angstrom": 2.0, "bonds": "Al at 1.73, Nb at 2.04, La at 2.45 Å"}], "other_minima": [{"uncorrected_energy_over_this_in_hse06_ev": -0.14, "unpaired_electrons": 2, "carriers": "some trapped elsewhere in the film"}, {"uncorrected_energy_over_this_in_hse06_ev": 0.06, "unpaired_electrons": 0}, {"uncorrected_energy_over_this_in_hse06_ev": 0.21, "unpaired_electrons": 0}, {"uncorrected_energy_over_this_in_hse06_ev": 0.26, "unpaired_electrons": 0}], "unpaired_electrons_tried_in_either_method": [0, 2], "starts": {"HSE06": 5, "r²SCAN": 18}, "largest_force_ev_per_angstrom": 0.013, "relaxed_positions_of_atoms_that_moved_over_0.15_angstrom": {"Al4": [10.62, 0.46, 5.46], "La29": [6.92, 10.92, 10.31], "La32": [9.83, 5.71, 8.46], "La34": [1.06, 11.17, 8.52], "O42": [8.71, -0.06, 1.79], "O43": [5.38, 1.24, 10.35], "O49": [3.14, 7.41, 6.19], "O59": [0.03, 11.12, 4.0], "O64": [5.95, 1.46, 3.56], "O65": [4.9, 3.06, 5.82], "O68": [5.63, 5.94, 10.62], "O71": [8.99, 0.96, 5.11], "O75": [7.02, 1.93, 7.25], "O98": [9.76, 8.72, 5.93], "O99": [8.22, 7.64, 8.97], "O101": [6.88, 8.88, 6.76], "O102": [10.6, -0.08, 7.12], "O104": [7.94, 10.98, 8.2], "Nb105": [9.18, 9.47, 7.75]}}, {"charge": "−1", "unpaired_electrons": 3, "carriers": "some trapped elsewhere in the film", "lowest_of_the_charges_tried_at_fermi_levels": "above 4.50 eV", "formation_energy_in_r2scan_ev": 8.12, "correction_included_in_hse06_ev": -0.03, "bonds_of_the_added_Nb": "O at 1.99, O at 2.00, O at 2.04, O at 2.30, O at 2.40, O at 2.56 Å", "atoms_with_most_spin": [{"atom": "Nb105", "spin": 1.43}, {"atom": "La41", "spin": 0.27, "from_the_added_atom_angstrom": 6.0, "bonds": "O at 2.31, O at 2.32, O at 2.33, O at 2.49, O at 2.57, O at 3.08 Å"}, {"atom": "La25", "spin": 0.22, "from_the_added_atom_angstrom": 6.7, "bonds": "O at 2.19, O at 2.40, O at 2.52, O at 2.54, O at 2.60, O at 2.67, O at 3.13 Å"}, {"atom": "O98", "spin": 0.11, "from_the_added_atom_angstrom": 2.0, "bonds": "Al at 1.73, Nb at 2.04, La at 2.42 Å"}], "other_minima": [{"uncorrected_energy_over_this_in_hse06_ev": 0.53, "unpaired_electrons": 3}, {"uncorrected_energy_over_this_in_hse06_ev": 0.56, "unpaired_electrons": 1, "carriers": "on or beside the defect"}], "unpaired_electrons_tried_in_either_method": [1, 3], "starts": {"HSE06": 3, "r²SCAN": 16}, "largest_force_ev_per_angstrom": 0.035, "relaxed_positions_of_atoms_that_moved_over_0.15_angstrom": {"Al4": [10.55, 0.45, 5.47], "Al8": [9.38, 4.41, 0.47], "Al10": [4.76, 2.44, 4.45], "Al11": [1.08, 10.5, 0.51], "Al14": [7.09, 7.3, 7.59], "Al16": [0.82, 9.87, 3.29], "Al19": [3.59, 0.15, 5.95], "La21": [6.89, 4.85, 2.46], "La22": [7.02, 3.36, 10.78], "La23": [7.05, 4.1, 6.14], "La24": [4.51, 10.6, 2.58], "La25": [1.29, 1.51, 2.93], "La27": [3.65, 5.82, 0.44], "La29": [6.91, 10.93, 10.34], "La31": [4.41, 8.92, 7.55], "La32": [9.82, 5.7, 8.43], "La34": [1.02, 11.17, 8.47], "La35": [10.22, 1.11, 11.67], "La36": [6.84, 11.32, 6.06], "La37": [7.86, 7.93, 4.64], "La39": [10.47, 4.47, 4.79], "La40": [9.25, 1.76, 8.08], "O42": [8.57, 0.04, 1.6], "O43": [5.36, 1.23, 10.37], "O45": [3.41, 5.78, 3.1], "O46": [8.28, 1.48, 10.25], "O52": [3.99, 8.5, 3.71], "O53": [9.19, 4.4, 10.29], "O54": [8.26, 8.46, 2.28], "O55": [8.76, 9.48, 10.86], "O57": [10.99, 3.36, 0.26], "O59": [-0.25, 11.09, 3.9], "O60": [0.51, 9.29, 1.67], "O62": [2.07, 4.15, 5.36], "O63": [7.96, 6.27, 6.51], "O64": [6.24, 2.72, 3.62], "O65": [4.73, 3.27, 5.96], "O67": [6.82, 10.42, 3.68], "O68": [5.72, 5.88, 10.61], "O69": [3.61, 4.63, 9.03], "O70": [0.23, 2.07, 5.18], "O72": [10.32, 5.01, 1.92], "O73": [10.03, 6.83, 4.12], "O75": [6.93, 1.93, 7.14], "O76": [2.52, 1.34, 6.62], "O77": [3.5, 2.97, 3.27], "O79": [2.27, 10.79, 3.08], "O81": [1.03, 3.53, 7.65], "O82": [0.21, 10.44, 10.74], "O84": [4.52, 0.7, 4.57], "O85": [8.4, 4.09, 4.14], "O86": [8.19, 5.9, 0.77], "O87": [6.18, 9.92, 0.98], "O89": [1.18, 5.9, 0.47], "O90": [4.74, 11.34, 7.19], "O95": [3.04, 10.47, 11.53], "O96": [10.95, 7.58, 11.08], "O98": [9.74, 8.69, 5.97], "O99": [8.25, 7.61, 8.85], "O101": [6.84, 8.85, 6.71], "O102": [10.6, -0.13, 7.11], "O103": [2.84, 10.01, 5.87], "O104": [7.89, 10.98, 8.18], "Nb105": [9.1, 9.44, 7.75]}}]}